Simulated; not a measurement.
{"formula": "Na2CdSnSe2S2", "space_group": "C2", "property": "Mössbauer parameters", "of": {"nucleus": "119Sn"}, "method": {"name": "r²SCAN+rVV10", "program": "dft", "known_error": "In our tests its isomer shifts missed 27 measured ones by 0.12 mm/s on average, and its splittings were typically a quarter off, and too large for tin(II)."}, "notes": ["The parameters are for atoms at rest. Velocities are for the γ ray of 23.87 keV. The splitting has the sign of eQVzz, for the excited level's tabulated quadrupole moment Q of −132 mb (Stone, IAEA, INDC(NDS)-0833, 2021).", "The isomer shift is against CaSnO₃ or SnO₂, from the density at the nucleus by a straight line that is fitted to the measured shifts of 27 sites. How well it ranks similar crystals hasn't been tested.", "Spin–orbit coupling is left out, which can move the gradients at and beside Sn. In our tests it moved some heavy elements' by next to nothing, and Bi's in Bi₂Se₃ by over half.", "The remaining notes are on the crystal's structure and ground state.", "The gap in r²SCAN+rVV10 is typically 20 to 30% too narrow, by our tests."], "caution": "The crystal's structure or ground state is in some doubt; see the notes after the results.", "values": {"sites": {"Sn": {"isomer_shift_mm_per_s": 1.43, "quadrupole_splitting_mm_per_s": -0.59, "Vzz_1e21_V_per_m2": 6.9, "asymmetry": 0.38, "Vzz_axis": "along b"}}}, "structure": {"cell": {"a": 8.582, "b": 8.531, "c": 6.788, "beta": 128.41}, "sites": [["Na", "2a", 0, 0, 0], ["Na", "2b", 0, 0.2027, 0.5], ["Cd", "2a", 0, 0.458, 0], ["Sn", "2b", 0, 0.6536, 0.5], ["Se", "4c", 0.2189, 0.7623, 0.9426], ["S", "4c", 0.2161, 0.4888, 0.4759]], "relaxed_in": "r²SCAN+rVV10", "starting_structure": "a calculated one from the Open Quantum Materials Database"}, "ground_state": {"method": "r²SCAN+rVV10", "program": "dft", "energy_above_hull_meV_per_atom": 36, "magnetic_order": "none"}, "notes_on_the_results": {"notes": ["By Löwdin's projections, Sn's valence shell holds 1.20 s and 2.04 p electrons, of which the p orbital along the axis of Vzz holds 0.66 electrons, and the two across it 0.69 each on average. These counts move charge from anions to cations, so they compare only between sites with like neighbours, and to about 0.03 electron. In our tests an imbalance of under 0.2 electron followed the gradient poorly. In a few test crystals an s electron was worth about +3.6 mm/s of shift, and a p electron −0.4.", "The remaining notes are on the crystal's structure and ground state.", "The crystal's relaxation moved far from the starting structure."]}, "run_times": {"this_property": ["r²SCAN+rVV10 single point with electric field gradients (8 atoms, 200 k-points): 47 s on 4 vCPUs (Intel Xeon).", "r²SCAN+rVV10 single point (8 atoms, 200 k-points): 22 s on 4 vCPUs (AMD EPYC).", "Together these used 4.6 vCPU-minutes."]}}